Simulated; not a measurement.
{"formula": "C5H3BrO2", "space_group": "Pna2_1", "property": "refractive index and optical absorption", "method": {"name": "r²SCAN+rVV10 by independent particles, moved to HSE06's gap, without excitons, local fields, phonons or spin–orbit coupling", "program": "dft", "known_error": "In our tests on three crystals of molecules or rare-gas atoms the refractive index was 6 to 9% too high, partly because their relaxed cells are denser than the measured ones."}, "notes": ["Local fields, which are strong in a molecule or a molecular ion, would lower the index most along its bonds, and can halve the birefringence, though they hardly changed a carbonate's.", "The onsets rest on HSE06's gap, which is too narrow in such crystals, and leave out excitons, which lower a real edge and so take back much of that error, or reverse it. In our two tests, that gap lay 0.3 and 0.4 eV above the measured edge of absorption.", "The remaining notes are on the crystal's structure and ground state.", "In a crystal of molecules, the gap in r²SCAN+rVV10 was typically 35 to 45% narrower than by G₀W₀ in our tests."], "structure": {"cell": {"a": 10.482, "b": 12.927, "c": 3.88}, "sites": [["C", "4a", 0.0201, 0.1804, 0], ["C", "4a", 0.1025, 0.2624, 0.1135], ["C", "4a", 0.1594, 0.0649, 0.3058], ["C", "4a", 0.2078, 0.2445, 0.3088], ["C", "4a", 0.238, 0.1418, 0.4068], ["H", "4a", 0.1695, 0.9834, 0.3639], ["H", "4a", 0.1785, 0.6259, 0.0619], ["H", "4a", 0.2313, 0.8073, 0.8916], ["O", "4a", 0.0547, 0.0829, 0.1154], ["O", "4a", 0.074, 0.8138, 0.3182], ["Br", "4a", 0.0584, 0.3968, 0.9679]], "relaxed_in": "r²SCAN+rVV10", "starting_structure": "a measured one from the Crystallography Open Database"}, "values": {"refractive_index_at_long_wavelengths": 1.83, "electronic_permittivity": 3.33, "refractive_index_at_589_nm": 1.89, "refractive_index_at_589_nm_by_polarisation": {"along a": 1.88, "along b": 2.03, "along c": 1.75}, "birefringence_at_long_wavelengths": 0.249, "birefringence_at_589_nm": 0.289, "abbe_number": 16, "onset_of_direct_absorption_at_1_per_μm_eV": 3.87, "onset_above_band_gap_eV": 0.26, "onset_of_direct_absorption_at_10_per_μm_eV": 3.93, "direct_absorption_at_589_nm_per_μm": 0, "efficiency_of_an_ideal_solar_cell_0.5_μm_thick_by_direct_absorption_percent": 0.1}, "ground_state": {"method": "r²SCAN+rVV10", "program": "dft", "energy_above_hull_meV_per_atom": 316, "magnetic_order": "none"}, "notes_on_the_results": {"notes": ["Every transition is moved up by 0.80 eV, which makes the least direct gap 3.87 eV, as in HSE06. The band gap in HSE06 is 3.60 eV, and without phonons nothing is absorbed between the two.", "The transition across r²SCAN+rVV10's least direct gap, at Γ, is weak: its Kane energy 2|p|²/m is 0.61 eV, as a mean over polarisations (0.00 along a, 1.8 along b and 0.00 along c). The first transition at that point whose mean Kane energy is 1 eV or more lies 0.24 eV higher. But absorption is strong just above that gap, so the transition across the least direct gap doesn't describe the edge.", "The polarisations' onsets lie close together: their spread, from where one reaches 1 per μm to where all do, is 0.04 eV.", "Up to 11 eV, the mean ε₂, smoothed by 0.1 eV, has 5 peaks, of which the lowest in energy and the most prominent are 6.9 at 4.1 eV, 3.5 at 5.9 eV, 3.3 at 7.5 eV and 3.1 at 9.7 eV."]}, "run_times": {"this_property": ["HSE06 single point with band energies (44 atoms, 24 k-points, bands at 4 k-points): 42 s on 32 vCPUs (Intel Xeon).", "r²SCAN+rVV10 single point with independent-particle optics (44 atoms, 40 k-points, 20-point k-mesh for the optics, 203 bands, k·p interpolation between the k-points): 35 s on 16 vCPUs (Intel Xeon).", "r²SCAN+rVV10 single point with independent-particle optics (44 atoms, 40 k-points, 1 k-point for the optics, 65 empty bands): 29 s on 16 vCPUs (Intel Xeon).", "Together these used 39 vCPU-minutes."]}}